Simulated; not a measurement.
{"formula": "PuHI2", "space_group": "R3m", "property": "effective masses", "method": {"name": "r²SCAN+rVV10 without spin–orbit coupling or phonons, as the bare bands' conductivity masses, averaged over each edge's carriers at 300 K", "program": "The DFT code and BoltzTraP2 26.3.1"}, "notes": ["A carrier's mass is the harmonic mean over directions.", "The distance to the next band is the least at one k-point, among the states within 0.1 eV of the edge.", "The masses are averaged over magnetic domains.", "The moments are held in their order, which a real crystal may have lost at 300 K. Another order, even of nearly the same energy, can halve or double a heavy mass.", "Values are capped at 50 mₑ. A heavier mass is only rough, and the interpolation's noise can make it far too light.", "In reality an actinide's 5f bands are much changed by spin–orbit coupling and by correlation, which are left out, so the figures for any edge that is made of them are only a rough guide.", "The remaining notes are on the crystal's structure and ground state.", "A partly filled 5f shell has several states in r²SCAN, and a calculation can end in one that is up to 0.1 eV per atom above the lowest, with another gap and another ranking of the magnetic orders.", "r²SCAN puts the filled 5f levels of plutonium too high and the empty ones too low, so the real gap may be much wider than r²SCAN's, as it was by 1.5 to 2 eV in our tests of three dioxides.", "With spin–orbit coupling a gap in r²SCAN+rVV10 is usually too narrow, so it needn't be nearer the real one than the gap without.", "r²SCAN+rVV10 can choose the wrong magnetic order, or give one to a crystal that really has none."], "caution": "Some of these results are doubtful; see the notes after them.", "structure": {"cell": {"a": 4.068, "c": 23.235}, "sites": [["Pu", "3a", 0, 0, 0], ["H", "3a", 0, 0, 0.3333], ["I", "3a", 0, 0, 0.5741], ["I", "3a", 0, 0, 0.7591]], "relaxed_in": "r²SCAN+rVV10", "starting_structure": "a calculated one from the Alexandria database"}, "values": {"electron_mass_mₑ": 9.8, "electron_masses_by_direction_mₑ": {"in the ab plane": 6.7, "along c": "over 50"}, "electron_density_of_states_mass_mₑ": 9.1, "effective_density_of_conduction_states_at_300_K_per_cm3": 6.9e+20, "distance_to_the_next_conduction_band_of_its_spin_eV": 0.12, "hole_mass_mₑ": "over 50", "hole_mass_within_layers_mₑ": "over 50", "hole_density_of_states_mass_mₑ": 24, "effective_density_of_valence_states_at_300_K_per_cm3": 3e+21, "distance_to_the_next_valence_band_of_its_spin_eV": 0.14}, "ground_state": {"method": "r²SCAN+rVV10", "program": "dft", "energy_above_hull_meV_per_atom": 0, "magnetic_order": "antiferromagnetic"}, "notes_on_the_results": {"notes": ["Electrons: 6.72 mₑ in the ab plane and 120 along c, with a harmonic mean of 9.81. Their density-of-states mass, with all bands and valleys, is 9.14 mₑ. At the edge's own wavevector, the next band of its spin lies 0.20 eV higher. Among the states within 0.1 eV of the edge, that vertical distance falls to about 0.12 eV.", "Holes: 100 mₑ in all directions. Within the layers the harmonic mean is 100. Their density-of-states mass, with all bands and valleys, is 24.2 mₑ. At the edge's own wavevector, the next band of its spin lies 0.35 eV lower. Among the states within 0.1 eV of the edge, that vertical distance falls to about 0.14 eV.", "HSE06 puts a band edge in another valley, so the masses may differ from these.", "The gap of these bands, 0.67 eV, is well under HSE06's, 2.82, so their edges may be other states than the real ones, or have other shapes.", "The magnetic cell is twice as large as the crystal's primitive cell. That folds the bands, so the next band can be the same one, brought from another wavevector.", "The remaining notes are on the crystal's structure and ground state.", "The ground state's moments on plutonium are the spins alone, without the orbital moments that spin–orbit coupling brings. The real moments on plutonium, and their order, may be quite different, or they may vanish.", "In its magnetic order, a distortion shifts atoms by up to 0.01 Å, which is averaged out in the structure that is given."], "on_the_method": {"known_error": "We have no test on magnets or on bands as narrow as its electrons' and holes', whose masses depend strongly on the functional, and whose real carriers often hop as small polarons."}}, "run_times": {"this_property": ["r²SCAN+rVV10 single point with band energies, 4 runs (8 atoms, 168 k-points, spin-polarised): from 71 s (bands at 72 k-points) to 1.9 min (bands at 320 k-points) on 16 vCPUs (AMD EPYC), summing to 5.9 min.", "BoltzTraP2, band interpolation and Boltzmann transport (8 atoms, 10 bands, 186 irreducible k-points): 6 s on 4 vCPUs (AMD EPYC).", "Together these used 95 vCPU-minutes."]}}